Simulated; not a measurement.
{"formula": "CaSeO4", "space_group": "Cmcm", "property": "band gap under pressure", "method": {"name": "r²SCAN, from cells of slightly less and more volume with the shape and atoms relaxed, at 0 K", "program": "dft", "known_error": "In our tests of r²SCAN on nine mostly stiff crystals without moments, the gap's dE/d ln V was on average 1.0 eV from the measured one and its dE/dP 7 meV per GPa, though a soft crystal's error per GPa can be many times that."}, "notes": ["The remaining notes are on the crystal's structure and ground state.", "The gap in r²SCAN is typically 20 to 30% too narrow, by our tests."], "structure": {"cell": {"a": 7.233, "b": 6.424, "c": 7.197}, "sites": [["Ca", "4c", 0, 0.1376, 0.25], ["Se", "4c", 0, 0.6446, 0.25], ["O", "8f", 0, 0.1971, 0.5706], ["O", "8g", 0.1817, 0.491, 0.25]], "relaxed_in": "r²SCAN", "starting_structure": "a calculated one from the Open Quantum Materials Database"}, "values": {"gap_slope_with_pressure_meV_per_GPa": 24.3, "gap_slope_with_log_volume_eV": -1.49, "least_direct_gap_slope_with_log_volume_eV": -2.18, "hydrostatic_bulk_modulus_GPa": 61.3}, "ground_state": {"method": "r²SCAN", "program": "dft", "energy_above_hull_meV_per_atom": 0, "band_gap_eV": 4.61, "magnetic_order": "none"}, "notes_on_the_results": {"notes": ["With 2% less and more volume (steps of 0.02 in ln V), and the shape and atoms relaxed, the pressure changes by +1.29 and −1.16 GPa, which is a bulk modulus of 61.3 GPa. Each 1% of volume changes a by 0.39%, b by 0.33% and c by 0.28%.", "The r²SCAN gap changes by +30 meV when squeezed and by −30 meV when stretched, so dE/d ln V is −1.49 eV and dE/dP is 24.3 meV per GPa.", "The least direct gap changes by +44 meV when squeezed and by −43 meV when stretched, so its dE/d ln V is −2.18 eV and its dE/dP is 35.6 meV per GPa."]}, "run_times": {"this_property": ["r²SCAN relaxation in a fixed cell, 6 runs (12 atoms, 216 k-points): from 4 s to 10 s (both of those: 2 steps) on 16 vCPUs, summing to 46 s.", "r²SCAN single point with band energies, 3 runs (12 atoms, 72 k-points, bands at 42 k-points): 12 s each on 4 vCPUs (Intel Xeon), summing to 36 s.", "Together these used 15 vCPU-minutes."]}}